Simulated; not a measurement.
{"formula": "SrRu2P2", "space_group": "I4/mmm", "property": "dilute substitutional solute", "of": {"solute": "S"}, "method": {"name": "r²SCAN supercell, relaxed in a fixed cell and corrected for its strain", "program": "dft", "known_error": "In pure non-magnetic metals, plain r²SCAN missed 22 measured heats of solution by 0.13 eV on average and up to 0.5, 32 changes of volume by 0.6 Å³ and up to 3.8, with transition metals' the worst, and 18 bindings with a vacancy by 0.07 eV and up to 0.2, and all three heats at saturation were 0.3 to 0.7 eV too high; no compound was checked."}, "notes": ["One atom of S took the place of one of P or Sr or Ru in a supercell of 60 atoms that repeats every 11.3 Å, and the atoms were relaxed in the fixed cell. Each of three unlike sites was calculated."], "values": {"replaces": "P", "heat_of_solution_from_its_element_eV": -1.95, "chemical_potential_of_the_replaced_atom_for_that_heat_from_its_element_eV": -2.35, "heat_of_solution_at_saturation_eV": 1.49, "change_of_volume_Å3_per_solute_atom": -0.8}, "structure": {"cell": {"a": 4.032, "c": 11.32}, "sites": [["Sr", "2a", 0, 0, 0], ["Ru", "4d", 0, 0.5, 0.25], ["P", "4e", 0, 0, 0.3497]], "relaxed_in": "r²SCAN", "starting_structure": "a calculated one from the Materials Project"}, "ground_state": {"method": "r²SCAN", "program": "dft", "energy_above_hull_meV_per_atom": 0, "magnetic_order": "none"}, "notes_on_the_results": {"notes": ["Its heat of solution on P is −1.95 eV, counted from orthorhombic S₈ (space group Fddd), so dissolving it gives off heat. That is for the growth of the host that favours the solute most, with a chemical potential, counted from the element at 0 K, of −2.35 eV for P, in equilibrium with elemental Ru and solid Sr₃P₂ from the Materials Project. The heat would be 0.99 eV on Sr and 2.14 eV on Ru, in the growth that favours each. So those differences needn't be site preferences. The S prefers the site of P to that of Sr by 5.11 eV where the host is grown poorest in P, the site of P to that of Sr by 1.40 eV where it is poorest in Sr, and the site of P to that of Sr by 1.74 eV where it is poorest in Ru. At saturation the heat on P is 1.49 eV, with chemical potentials, counted from the elements at 0 K, of −2.49 eV for S and −1.39 eV for P, in equilibrium with elemental Ru, solid SrS from the Materials Project and solid Ru₃P₂ from Alexandria. That heat depends on how stable solid Ru₃P₂ really is, for which only a predicted structure was used. The higher the heat at saturation, the less dissolves.", "With the S on P, relaxing moves the nearest atoms: 4 Ru by 0.02 Å inwards. The S ends 0.02 Å off the site, and as nearest neighbours has 4 Ru at 2.31 Å. By the cell's stress and the host's bulk modulus, each atom of S would shrink the crystal by 0.8 Å³, or 4% of a mean atom's volume. This state has no moments, and no run started with one on the solute.", "On Sr the S would change the volume by +1.2 Å³, ends 1.28 Å off the site, and has 1 P at 2.23 Å and 2 Ru at 2.47 Å. On Ru it would change the volume by +6.7 Å³, ends 1.26 Å off the site, and has 3 P at 2.35 to 2.77 Å, 2 Ru at 2.54 Å and 1 Sr at 2.67 Å.", "No site between the atoms was calculated. Each cell was relaxed again after the S had been pushed 0.3 Å off its place, so that no symmetry could hold it. That lowered the cell's energy by 1.02 eV for the lone S on Sr and 1.02 eV for the lone S on Ru, and the results above are for those forms. A lower form may still have been missed. Zero-point motion and the entropy of vibrations are left out."]}, "run_times": {"this_property": ["Choice of a supercell: 3 s on 16 vCPUs (AMD EPYC).", "r²SCAN single point, 3 runs (5 atoms, 1,500 k-points): 13 to 15 s each on 4 vCPUs (AMD EPYC), summing to 43 s.", "r²SCAN single point, 10 runs (60 atoms): from 31 s (16 k-points, spin-polarised) to 4.6 min (5×5×5 k-mesh) on 16 vCPUs (AMD EPYC), summing to 19 min.", "r²SCAN relaxation in a fixed cell, 13 runs (60 atoms, 16 k-points): from 27 s (5 steps) to 5.4 min (spin-polarised, 10 steps) on 16 vCPUs, summing to 20 min.", "Together these used 11 vCPU-hours.", "Its runs, timed or not, include those on the perfect crystal, but not any shared ones behind its elements' energies and its competing phases."]}}